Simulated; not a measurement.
{"series": "Guests on S's site in CdS (F-43m)", "what_changes": "the guest", "about": "These values are gathered from the members' own records, and the series may have further members that aren't given here. A pair of members is compared in the methods that have both. The methods disagree on it if two put it in opposite orders, each by more than any stated margin, and it's otherwise too close to tell if one is within that margin. Signs are counted likewise. A percentage is null where the mean size is within the margin. Agreement between methods doesn't show that they're right.", "quantities": [{"quantity": "the donor level, at which it stops being positive, in eV below the conduction-band bottom", "methods_and_checks": ["Each member is one guest atom in a supercell at one k-point, corrected for the cell's size, and usually by a larger cell in r²SCAN, which in narrow gaps has four. With VASP its structures were searched for in PBEsol and relaxed in r²SCAN, with rVV10 where that is named. The hybrids HSE06 and DD-RSH-CAM, in our DFT code, start mainly from those and from each other's, and r²SCAN's levels are set against HSE06's band edges, so the three aren't independent. Spin–orbit coupling is left out. Where an element has several sites, members may be on different ones. A value that isn't settled is left out, and the members' own records have further doubts. On 104 measured levels r²SCAN was 14% of the gap off on average, which passed our mark. It missed on 3d metals on a site and in Ge. On 105 measured levels HSE06 was 13% of the gap off on average, which passed our mark. It missed on 3d metals on a site, on interstitials and in Ge. On 98 measured levels DD-RSH-CAM was 16% of the gap off on average, which passed our mark. It missed on 3d metals on a site, on interstitials, in Ge, on single acceptors, on interstitial hydrogen and on 3d metals. The tests of the method as it's run here weren't blind: the calculation, and our rules for which values count, were refined after results on those cases had been seen, though nothing was fitted to them. In earlier blind tests against measurement, all three passed our mark on hydrogen and missed it on single donors, and r²SCAN passed it on 3d metals and missed it on single acceptors. A level in the gap is never negative, so the tally of signs says nothing here."], "members": [{"member": "H", "note": "A hydrogen-like model gives it in each method.", "r²SCAN": 0.03, "HSE06": 0.03, "DD-RSH-CAM": 0.03}, {"member": "B", "note": "It is (+1/−1) in each method.", "r²SCAN": 0.36, "HSE06": 0.25, "DD-RSH-CAM": 0.41}, {"member": "C", "note": "It is (+2/0) in r²SCAN and DD-RSH-CAM.", "r²SCAN": 1.27, "HSE06": 1.11, "DD-RSH-CAM": 1.33}, {"member": "O", "note": "It is (+2/0) in DD-RSH-CAM. None was found in r²SCAN and HSE06.", "DD-RSH-CAM": 2.35}, {"member": "F", "note": "A hydrogen-like model gives it in each method.", "r²SCAN": 0.03, "HSE06": 0.03, "DD-RSH-CAM": 0.03}, {"member": "Si", "note": "It is (+2/0) in each method. It was also given starting structures that our other runs suggested, which other members may have lacked.", "r²SCAN": 0.92, "HSE06": 0.82, "DD-RSH-CAM": 0.99}, {"member": "P", "note": "It isn't settled in r²SCAN.", "HSE06": 1.5, "DD-RSH-CAM": 1.69}, {"member": "Cl", "note": "A hydrogen-like model gives it in each method.", "r²SCAN": 0.03, "HSE06": 0.03, "DD-RSH-CAM": 0.03}, {"member": "Ge", "note": "It is (+2/0) in HSE06 and DD-RSH-CAM.", "r²SCAN": 1.14, "HSE06": 1.04, "DD-RSH-CAM": 1.24}, {"member": "As", "note": "It isn't settled in r²SCAN.", "HSE06": 1.52, "DD-RSH-CAM": 1.72}, {"member": "Se", "note": "It is (+2/0) in DD-RSH-CAM. None was found in r²SCAN and HSE06.", "DD-RSH-CAM": 2.52}, {"member": "Br", "note": "A hydrogen-like model gives it in each method.", "r²SCAN": 0.03, "HSE06": 0.03, "DD-RSH-CAM": 0.03}, {"member": "Sn", "r²SCAN": 0.73, "HSE06": 0.68, "DD-RSH-CAM": 0.85}, {"member": "Sb", "note": "It isn't settled in r²SCAN.", "HSE06": 1.29, "DD-RSH-CAM": 1.48}, {"member": "Te", "note": "It is (+2/0) in HSE06 and DD-RSH-CAM. It rests on a trapped carrier's orbital in r²SCAN.", "r²SCAN": 1.92, "HSE06": 2.07, "DD-RSH-CAM": 2.31}, {"member": "I", "note": "A hydrogen-like model gives it in each method.", "r²SCAN": 0.03, "HSE06": 0.03, "DD-RSH-CAM": 0.03}, {"member": "Bi", "r²SCAN": 1.1, "HSE06": 1.14, "DD-RSH-CAM": 1.36}], "agreement": {"margin": 0.05, "all methods": {"on_each_member's_sign": {"agree": 10, "disagree": 0, "too_close_to_tell": 5}, "on_each_pair's_order": {"agree": 92, "disagree": 0, "too_close_to_tell": 13}}, "HSE06 against DD-RSH-CAM": {"on_each_member's_sign": {"agree": 10, "disagree": 0, "too_close_to_tell": 5}, "on_each_pair's_order": {"agree": 93, "disagree": 0, "too_close_to_tell": 12}, "mean_difference": -0.131, "mean_absolute_difference_as_percent_of_the_mean_size": 14.5, "mean_absolute_difference_in_changes_between_members_as_percent_of_their_mean_size": 12.0}, "r²SCAN against DD-RSH-CAM": {"on_each_member's_sign": {"agree": 7, "disagree": 0, "too_close_to_tell": 5}, "on_each_pair's_order": {"agree": 54, "disagree": 0, "too_close_to_tell": 12}, "mean_difference": -0.0875, "mean_absolute_difference_as_percent_of_the_mean_size": 12.2, "mean_absolute_difference_in_changes_between_members_as_percent_of_their_mean_size": 14.8}}}, {"quantity": "the acceptor level, at which it turns negative, in eV above the valence-band top", "methods_and_checks": ["Each member is one guest atom in a supercell at one k-point, corrected for the cell's size, and usually by a larger cell in r²SCAN, which in narrow gaps has four. With VASP its structures were searched for in PBEsol and relaxed in r²SCAN, with rVV10 where that is named. The hybrids HSE06 and DD-RSH-CAM, in our DFT code, start mainly from those and from each other's, and r²SCAN's levels are set against HSE06's band edges, so the three aren't independent. Spin–orbit coupling is left out. Where an element has several sites, members may be on different ones. A value that isn't settled is left out, and the members' own records have further doubts. On 104 measured levels r²SCAN was 14% of the gap off on average, which passed our mark. It missed on 3d metals on a site and in Ge. On 105 measured levels HSE06 was 13% of the gap off on average, which passed our mark. It missed on 3d metals on a site, on interstitials and in Ge. On 98 measured levels DD-RSH-CAM was 16% of the gap off on average, which passed our mark. It missed on 3d metals on a site, on interstitials, in Ge, on single acceptors, on interstitial hydrogen and on 3d metals. The tests of the method as it's run here weren't blind: the calculation, and our rules for which values count, were refined after results on those cases had been seen, though nothing was fitted to them. In earlier blind tests against measurement, all three passed our mark on hydrogen and missed it on single donors, and r²SCAN passed it on 3d metals and missed it on single acceptors. A level in the gap is never negative, so the tally of signs says nothing here."], "members": [{"member": "H", "note": "None was found in r²SCAN and HSE06.", "DD-RSH-CAM": 2.67}, {"member": "B", "note": "It is (+1/−1) in each method.", "r²SCAN": 1.75, "HSE06": 1.86, "DD-RSH-CAM": 2.27}, {"member": "C", "r²SCAN": 1.15, "HSE06": 1.18, "DD-RSH-CAM": 1.68}, {"member": "N", "note": "It isn't settled in HSE06.", "r²SCAN": 0.67, "DD-RSH-CAM": 1.14}, {"member": "O", "note": "None was found in each method."}, {"member": "F", "note": "None was found in each method."}, {"member": "Si", "note": "It was also given starting structures that our other runs suggested, which other members may have lacked.", "r²SCAN": 1.56, "HSE06": 1.6, "DD-RSH-CAM": 2.02}, {"member": "P", "note": "It rests on a trapped carrier's orbital in r²SCAN.", "r²SCAN": 0.97, "HSE06": 0.83, "DD-RSH-CAM": 1.22}, {"member": "Cl", "note": "None was found in each method."}, {"member": "Ge", "r²SCAN": 1.68, "HSE06": 1.73, "DD-RSH-CAM": 2.14}, {"member": "As", "note": "It rests on a trapped carrier's orbital in r²SCAN.", "r²SCAN": 1.15, "HSE06": 1.01, "DD-RSH-CAM": 1.38}, {"member": "Se", "note": "None was found in r²SCAN and HSE06. None is counted, though there may be one, in DD-RSH-CAM."}, {"member": "Br", "note": "None is counted, though there may be one, in each method."}, {"member": "Sn", "r²SCAN": 1.94, "HSE06": 1.96, "DD-RSH-CAM": 2.37}, {"member": "Sb", "note": "It rests on a trapped carrier's orbital in r²SCAN.", "r²SCAN": 1.4, "HSE06": 1.28, "DD-RSH-CAM": 1.66}, {"member": "Te", "note": "None was found in r²SCAN and DD-RSH-CAM. None is counted, though there may be one, in HSE06."}, {"member": "I", "note": "None is counted, though there may be one, in each method."}, {"member": "Bi", "r²SCAN": 1.58, "HSE06": 1.52, "DD-RSH-CAM": 1.89}], "agreement": {"margin": 0.05, "all methods": {"on_each_member's_sign": {"agree": 10, "disagree": 0}, "on_each_pair's_order": {"agree": 42, "disagree": 0, "too_close_to_tell": 3}}, "r²SCAN against DD-RSH-CAM": {"on_each_member's_sign": {"agree": 10, "disagree": 0}, "on_each_pair's_order": {"agree": 42, "disagree": 0, "too_close_to_tell": 3}, "mean_difference": -0.392, "mean_absolute_difference_as_percent_of_the_mean_size": 22.1, "mean_absolute_difference_in_changes_between_members_as_percent_of_their_mean_size": 26.0}, "HSE06 against DD-RSH-CAM": {"on_each_member's_sign": {"agree": 9, "disagree": 0}, "on_each_pair's_order": {"agree": 35, "disagree": 0, "too_close_to_tell": 1}, "mean_difference": -0.407, "mean_absolute_difference_as_percent_of_the_mean_size": 22.0, "mean_absolute_difference_in_changes_between_members_as_percent_of_their_mean_size": 8.8}}}, {"quantity": "formation energy from the elements at 0 K, with the Fermi level in mid-gap, in eV", "methods_and_checks": ["The guest comes from its element at 0 K, and any atom that it replaces returns to its own, so no compound limits their chemical potentials. The Fermi level is in the middle of HSE06's gap, and each method has its own lowest charge there. The elements have r²SCAN's structures and magnetic orders in each method, but for weak moments and moves worth under 0.05 eV, and any change that r²SCAN found in a larger supercell is added in each. Unless it's noted otherwise, the r²SCAN and rev-vdW-DF2 values are VASP's, shifted by our DFT code's difference from it on single points in r²SCAN. The HSE06 value comes from the same code and supercells as its levels, with no dispersion forces. The rev-vdW-DF2 value comes from single points in VASP on r²SCAN's structures and spins, at each charge within 0.5 eV of the lowest in r²SCAN. HSE06's and rev-vdW-DF2's formation energies haven't been checked against measurements."], "members": [{"member": "H", "r²SCAN": 2.33, "HSE06": 2.19, "rev-vdW-DF2": 2.21}, {"member": "C", "r²SCAN": 6.58, "HSE06": 6.85, "rev-vdW-DF2": 6.32}, {"member": "N", "r²SCAN": 3.85, "rev-vdW-DF2": 3.47}, {"member": "O", "r²SCAN": -0.31, "HSE06": -0.05, "rev-vdW-DF2": -0.51}, {"member": "F", "r²SCAN": -1.78, "HSE06": -1.76, "rev-vdW-DF2": -1.72}, {"member": "Si", "note": "It was also given starting structures that our other runs suggested, which other members may have lacked.", "r²SCAN": 4.19, "HSE06": 4.1, "rev-vdW-DF2": 3.78}, {"member": "P", "r²SCAN": 2.5, "HSE06": 2.53, "rev-vdW-DF2": 2.34}, {"member": "Cl", "r²SCAN": -0.86, "HSE06": -0.78, "rev-vdW-DF2": -0.85}, {"member": "Ge", "note": "The charge in mid-gap is 0 in r²SCAN, +2 in HSE06, 0 in rev-vdW-DF2.", "r²SCAN": 4.04, "HSE06": 4.12, "rev-vdW-DF2": 3.72}, {"member": "As", "note": "The charge in mid-gap is 0 in r²SCAN, −1 in HSE06.", "r²SCAN": 2.5, "HSE06": 2.61}, {"member": "Se", "r²SCAN": 0.12, "HSE06": 0.08, "rev-vdW-DF2": 0.2}, {"member": "Br", "r²SCAN": -0.43, "HSE06": -0.48, "rev-vdW-DF2": -0.32}, {"member": "Sn", "r²SCAN": 3.71, "HSE06": 3.8, "rev-vdW-DF2": 3.49}, {"member": "Sb", "r²SCAN": 2.85, "HSE06": 2.98}, {"member": "Te", "r²SCAN": 0.77, "HSE06": 0.7, "rev-vdW-DF2": 0.82}, {"member": "I", "r²SCAN": 0.17, "HSE06": 0.12, "rev-vdW-DF2": 0.22}, {"member": "Bi", "r²SCAN": 3.28, "HSE06": 3.33, "rev-vdW-DF2": 3.11}], "agreement": {"margin": 0.1, "all methods": {"on_each_member's_sign": {"agree": 15, "disagree": 0, "too_close_to_tell": 2}, "on_each_pair's_order": {"agree": 129, "disagree": 1, "too_close_to_tell": 4}}, "HSE06 against r²SCAN": {"on_each_member's_sign": {"agree": 14, "disagree": 0, "too_close_to_tell": 2}, "on_each_pair's_order": {"agree": 117, "disagree": 0, "too_close_to_tell": 3}, "mean_difference": 0.0425, "mean_absolute_difference_as_percent_of_the_mean_size": 4.3, "mean_absolute_difference_in_changes_between_members_as_percent_of_their_mean_size": 5.1}, "rev-vdW-DF2 against r²SCAN": {"on_each_member's_sign": {"agree": 15, "disagree": 0}, "on_each_pair's_order": {"agree": 101, "disagree": 1, "too_close_to_tell": 3}, "mean_difference": -0.125, "mean_absolute_difference_as_percent_of_the_mean_size": 7.4, "mean_absolute_difference_in_changes_between_members_as_percent_of_their_mean_size": 7.4}}}, {"quantity": "its charge with the Fermi level in mid-gap", "methods_and_checks": ["Each member is one guest atom in a supercell at one k-point, corrected for the cell's size, and usually by a larger cell in r²SCAN, which in narrow gaps has four. With VASP its structures were searched for in PBEsol and relaxed in r²SCAN, with rVV10 where that is named. The hybrids HSE06 and DD-RSH-CAM, in our DFT code, start mainly from those and from each other's, and r²SCAN's levels are set against HSE06's band edges, so the three aren't independent. Spin–orbit coupling is left out. Where an element has several sites, members may be on different ones. A value that isn't settled is left out, and the members' own records have further doubts. On 104 measured levels r²SCAN was 14% of the gap off on average, which passed our mark. It missed on 3d metals on a site and in Ge. On 105 measured levels HSE06 was 13% of the gap off on average, which passed our mark. It missed on 3d metals on a site, on interstitials and in Ge. On 98 measured levels DD-RSH-CAM was 16% of the gap off on average, which passed our mark. It missed on 3d metals on a site, on interstitials, in Ge, on single acceptors, on interstitial hydrogen and on 3d metals. The tests of the method as it's run here weren't blind: the calculation, and our rules for which values count, were refined after results on those cases had been seen, though nothing was fitted to them. In earlier blind tests against measurement, all three passed our mark on hydrogen and missed it on single donors, and r²SCAN passed it on 3d metals and missed it on single acceptors. In the tallies, a charge of 0 or two equal charges count as too close to tell."], "members": [{"member": "H", "r²SCAN": 1.0, "HSE06": 1.0, "DD-RSH-CAM": 1.0}, {"member": "C", "r²SCAN": 0.0, "HSE06": 0.0, "DD-RSH-CAM": 2.0}, {"member": "N", "r²SCAN": -1.0}, {"member": "O", "r²SCAN": 0.0, "HSE06": 0.0, "DD-RSH-CAM": 0.0}, {"member": "F", "r²SCAN": 1.0, "HSE06": 1.0, "DD-RSH-CAM": 1.0}, {"member": "Si", "note": "It was also given starting structures that our other runs suggested, which other members may have lacked.", "r²SCAN": 2.0, "HSE06": 2.0, "DD-RSH-CAM": 2.0}, {"member": "P", "r²SCAN": -1.0, "HSE06": -1.0, "DD-RSH-CAM": -1.0}, {"member": "Cl", "r²SCAN": 1.0, "HSE06": 1.0, "DD-RSH-CAM": 1.0}, {"member": "Ge", "r²SCAN": 0.0, "HSE06": 2.0, "DD-RSH-CAM": 2.0}, {"member": "As", "r²SCAN": 0.0, "HSE06": -1.0, "DD-RSH-CAM": 0.0}, {"member": "Se", "r²SCAN": 0.0, "HSE06": 0.0, "DD-RSH-CAM": 0.0}, {"member": "Br", "r²SCAN": 1.0, "HSE06": 1.0, "DD-RSH-CAM": 1.0}, {"member": "Sn", "r²SCAN": 1.0, "HSE06": 1.0, "DD-RSH-CAM": 1.0}, {"member": "Sb", "r²SCAN": 0.0, "HSE06": 0.0, "DD-RSH-CAM": 0.0}, {"member": "Te", "r²SCAN": 0.0, "HSE06": 0.0, "DD-RSH-CAM": 0.0}, {"member": "I", "r²SCAN": 1.0, "HSE06": 1.0, "DD-RSH-CAM": 1.0}, {"member": "Bi", "r²SCAN": 0.0, "HSE06": 0.0, "DD-RSH-CAM": 0.0}], "agreement": {"all methods": {"on_each_member's_sign": {"agree": 8, "disagree": 0, "too_close_to_tell": 8}, "on_each_pair's_order": {"agree": 62, "disagree": 12, "too_close_to_tell": 46}}, "HSE06 against r²SCAN": {"on_each_member's_sign": {"agree": 8, "disagree": 0, "too_close_to_tell": 8}, "on_each_pair's_order": {"agree": 69, "disagree": 6, "too_close_to_tell": 45}, "mean_difference": 0.0625, "mean_absolute_difference_as_percent_of_the_mean_size": 33.3, "mean_absolute_difference_in_changes_between_members_as_percent_of_their_mean_size": 48.4}, "DD-RSH-CAM against r²SCAN": {"on_each_member's_sign": {"agree": 8, "disagree": 0, "too_close_to_tell": 8}, "on_each_pair's_order": {"agree": 63, "disagree": 12, "too_close_to_tell": 45}, "mean_difference": 0.25, "mean_absolute_difference_as_percent_of_the_mean_size": 44.4, "mean_absolute_difference_in_changes_between_members_as_percent_of_their_mean_size": 60.2}}}, {"quantity": "the distance from the guest to its nearest atom at that charge, in Å", "methods_and_checks": ["It is VASP's, in the first supercell, after a search in PBEsol, and wasn't checked against measurement. Each functional relaxes from the last one's structure, and stops once it's predicted to gain under 8 meV more (16 in r²SCAN, after its first step), so distances may be a few hundredths of an Å off its own minimum, or still the last one's."], "members": [{"member": "H", "r²SCAN": 1.93}, {"member": "C", "r²SCAN": 2.23}, {"member": "N", "r²SCAN": 2.17}, {"member": "O", "r²SCAN": 2.28}, {"member": "F", "r²SCAN": 2.37}, {"member": "Si", "note": "It was also given starting structures that our other runs suggested, which other members may have lacked.", "r²SCAN": 2.19}, {"member": "P", "r²SCAN": 2.46}, {"member": "Cl", "r²SCAN": 2.75}, {"member": "Ge", "r²SCAN": 2.56}, {"member": "As", "r²SCAN": 2.56}, {"member": "Se", "r²SCAN": 2.62}, {"member": "Br", "r²SCAN": 2.82}, {"member": "Sn", "r²SCAN": 2.85}, {"member": "Sb", "r²SCAN": 2.68}, {"member": "Te", "r²SCAN": 2.75}, {"member": "I", "r²SCAN": 2.91}, {"member": "Bi", "r²SCAN": 2.74}]}]}